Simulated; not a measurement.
{"formula": "Sb5O7F", "space_group": "C2/m", "property": "Mössbauer parameters", "of": {"nucleus": "121Sb"}, "method": {"name": "r²SCAN+rVV10", "program": "dft", "known_error": "In our tests its isomer shifts missed 16 measured ones by 0.5 mm/s on average, and its quadrupole couplings missed 83 measured ones of various elements, three of them Sb's, by 10% in the median."}, "notes": ["The parameters are for atoms at rest. Velocities are for the γ ray of 37.13 keV. The coupling is eQVzz, for the ground level's tabulated quadrupole moment Q of −543 mb (Stone, IAEA, INDC(NDS)-0833, 2021). A site's number counts its element's sites in the structure's order.", "The isomer shift is against InSb, from the density at the nucleus by a straight line that is fitted to the measured shifts of 16 sites. In our tests that line put InSb itself at +0.47 mm/s, and not at zero. How well it ranks similar crystals hasn't been tested.", "Spin–orbit coupling is left out, which can move the gradients at and beside Sb. In our tests it moved some heavy elements' by next to nothing, and Bi's in Bi₂Se₃ by over half.", "The remaining notes are on the crystal's structure and ground state.", "The gap in r²SCAN+rVV10 is typically 20 to 30% too narrow, by our tests."], "caution": "The crystal's structure or ground state is in some doubt; see the notes after the results.", "values": {"sites": {"Sb1": {"isomer_shift_mm_per_s": -2.07, "quadrupole_coupling_mm_per_s": 14.69, "Vzz_1e21_V_per_m2": -33.5, "asymmetry": 0.24, "Vzz_axis": "at 54° to its shortest bond (to O)"}, "Sb2": {"isomer_shift_mm_per_s": -4.46, "quadrupole_coupling_mm_per_s": 14.64, "Vzz_1e21_V_per_m2": -33.4, "asymmetry": 0.66, "Vzz_axis": "at 43° to its shortest bond (to O)"}, "Sb3": {"isomer_shift_mm_per_s": -7.07, "quadrupole_coupling_mm_per_s": 20.52, "Vzz_1e21_V_per_m2": -46.8, "asymmetry": 0.22, "Vzz_axis": "towards a neighbouring O"}, "Sb4": {"isomer_shift_mm_per_s": -3.56, "quadrupole_coupling_mm_per_s": 12.67, "Vzz_1e21_V_per_m2": -28.9, "asymmetry": 0.31, "Vzz_axis": "at 59° to its shortest bond (to O)"}, "Sb5": {"isomer_shift_mm_per_s": -3.73, "quadrupole_coupling_mm_per_s": 18.24, "Vzz_1e21_V_per_m2": -41.6, "asymmetry": 0.32, "Vzz_axis": "at 33° to its shortest bond (to O)"}}, "mean_isomer_shift_mm_per_s": -4.18}, "structure": {"cell": {"a": 19.964, "b": 4.08, "c": 11.65, "beta": 111.08}, "sites": [["Sb", "4i", 0.056, 0, 0.4193], ["Sb", "4i", 0.0707, 0, 0.1357], ["Sb", "4i", 0.2809, 0, 0.6607], ["Sb", "4i", 0.3277, 0, 0.967], ["Sb", "4i", 0.3585, 0, 0.3416], ["O", "4i", 0.1188, 0, 0.3218], ["O", "4i", 0.1346, 0, 0.5858], ["O", "4i", 0.1505, 0, 0.0708], ["O", "4i", 0.2456, 0, 0.7986], ["O", "4i", 0.2664, 0, 0.3648], ["O", "4i", 0.3823, 0, 0.8336], ["O", "4i", 0.4213, 0, 0.5266], ["F", "4i", 0.4387, 0, 0.0711]], "relaxed_in": "r²SCAN+rVV10", "starting_structure": "a calculated one from the Alexandria database"}, "ground_state": {"method": "r²SCAN+rVV10", "program": "dft", "energy_above_hull_meV_per_atom": 93, "magnetic_order": "none"}, "notes_on_the_results": {"notes": ["By Löwdin's projections, Sb1's valence shell holds 1.63 s and 2.00 p electrons, of which the p orbital along the axis of Vzz holds 0.89 electrons, and the two across it 0.56 each on average; Sb3's valence shell holds 1.79 s and 1.79 p electrons, of which the p orbital along the axis of Vzz holds 0.76 electrons, and the two across it 0.52 each on average; Sb5's valence shell holds 1.70 s and 1.90 p electrons, of which the p orbital along the axis of Vzz holds 0.87 electrons, and the two across it 0.52 each on average. These counts move charge from anions to cations, so they compare only between sites with like neighbours, and to about 0.03 electron. In our tests such counts followed large changes of a gradient, but not always those of about 10%. In a few test crystals an s electron was worth about −19 mm/s of shift, and a p electron +1.", "The remaining notes are on the crystal's structure and ground state.", "The crystal's relaxation began in space group P-1 with 26 atoms in the primitive cell, and ended within 0.03 Å of the higher symmetry of space group C2/m.", "Another structure of this formula, one from the Materials Project in space group P2_1/c, lies 13 meV per atom below the crystal."]}, "run_times": {"this_property": ["r²SCAN+rVV10 single point with electric field gradients (26 atoms, 108 k-points): 33 s on 16 vCPUs (Intel Xeon).", "r²SCAN+rVV10 single point (26 atoms, 108 k-points): 44 s on 16 vCPUs (Intel Xeon).", "Together these used 21 vCPU-minutes."]}}